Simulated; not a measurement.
{"formula": "Ag7Se3F", "space_group": "Cm", "property": "relaxed structure and formation energy", "method": {"name": "r²SCAN", "program": "dft", "known_error": "On compounds other than oxides and halides in our tests, it missed measured formation enthalpies by 0.06 eV per atom and volumes by 1.6% on average. Its competing phases and elements may have used any of our builds. Put on one zero, their energies agreed within 0.13 meV per atom in nine of ten, but about one magnetic run in fifty ended in another state."}, "notes": ["DFT took every step of the relaxation. No distortion of lower symmetry was looked for, except any that an order of spins or orbitals brings, so the crystal may be unstable against one.", "The hull is built from a list of measured and predicted phases of these elements, in the same method. Most of those were relaxed by a learned potential and then loosely by DFT, which in a few left the potential's cell as it was.", "In our tests the cohesive energies of 22 transition metals missed by 0.4 eV per atom on average, and a compound carries its elements' errors in proportion.", "The states at the Fermi level are averaged over about 0.1 eV.", "A label such as Ag1 counts that element's sites, in the structure's order.", "The formation energy is relative to fcc Ag, trigonal Se and F₂ molecules.", "Our list of phases has no other structure of this formula, so none was compared."], "caution": "Some of these results are doubtful; see the notes after them.", "values": {"formation_energy_eV_per_atom": -0.267, "energy_above_hull_meV_per_atom": 66, "cohesive_energy_eV_per_atom": 2.86, "band_gap_eV": 0.0, "states_at_fermi_level_per_eV_per_atom": 0.14, "unenhanced_sommerfeld_coefficient_mJ_per_K2_per_mol_of_atoms": 0.33, "density_g_per_cm3": 7.84, "volume_Å3_per_atom": 19.46, "magnetic_order": "none", "dimensions_of_bonding": 3, "is_polar": true, "nearest_neighbours_Å": {"Ag–F": 2.36, "Ag–Se": 2.61}, "neighbours": {"Ag1": "3 Se (2 at 2.68 and 1 at 2.91 Å), 1 F at 2.71 Å and 2 Ag at 2.81 Å [AgSe₃F, with angles of 86, 95, 99 and 178°]", "Ag2": "3 Se (1 at 2.62 and 2 at 2.79 Å), 2 F at 2.67 and 2.78 Å and 2 Ag at 2.95 Å", "Ag3": "1 F at 2.55 Å, 4 Se (2 at 2.73 and 2 at 2.87 Å) and 2 Ag at 3.01 Å", "Ag4": "2 Se at 2.61 Å and 6 Ag at 2.81 to 3.06 Å", "Ag5": "1 F at 2.36 Å, 4 Se at 2.73 to 3.15 Å and 3 Ag (1 at 2.88, 1 at 2.98 and 1 at 3.06 Å) [AgFSe₄ trigonal bipyramid]", "Se1": "6 Ag (1 at 2.62, 4 at 2.73 and 1 at 2.91 Å)", "Se2": "8 Ag at 2.61 to 3.15 Å", "F": "6 Ag at 2.36 to 2.78 Å"}, "lowest_mixture_of_other_formulas": [{"formula": "Ag2Se", "space_group": "P2_12_12_1", "share_of_atoms": 0.545, "formation_energy_eV_per_atom": -0.132, "structure_is_from": "the Materials Project"}, {"formula": "Ag3SeF", "space_group": "P2_1/c", "share_of_atoms": 0.455, "formation_energy_eV_per_atom": -0.573, "structure_is_from": "OQMD"}], "energy_above_that_mixture_meV_per_atom": 66, "lower_form_from_a_second_start": {"space_group": "Cm", "cell": {"a": 9.189, "b": 9.201, "c": 6.964, "beta": 130.12}, "sites": [["Ag", "2a", 0, 0, 0], ["Ag", "2a", 0.0247, 0, 0.496], ["Ag", "2a", 0.6872, 0, 0.4427], ["Ag", "4b", 0.0604, 0.3026, 0.6505], ["Ag", "4b", 0.437, 0.1786, -0.0481], ["Se", "2a", 0.7132, 0, 1.0048], ["Se", "4b", 0.195, 0.2215, 0.4265], ["F", "2a", 0.2165, 0, 0.9449]]}}, "structure": {"cell": {"a": 9.15, "b": 9.81, "c": 5.438, "beta": 118.72}, "sites": [["Ag", "2a", 0, 0, 0], ["Ag", "2a", 0.3341, 0, 0.5998], ["Ag", "2a", 0.6303, 0, 0.3802], ["Ag", "4b", -0.0933, 0.2071, 0.5955], ["Ag", "4b", 0.2598, 0.234, -0.0317], ["Se", "2a", 0.659, 0, 0.904], ["Se", "4b", 0.0989, 0.2085, 0.3644], ["F", "2a", 0.3144, 0, 1.0744]], "relaxed_in": "r²SCAN", "before_relaxation": {"source": "a calculated one from the Alexandria database", "space_group": "Cm", "cell": {"a": 9.434, "b": 8.909, "c": 7.117, "beta": 123.93}, "sites": [["Ag", "2a", 0, 0, 0], ["Ag", "2a", 0.3114, 0, 0.6114], ["Ag", "2a", 0.6416, 0, 0.4556], ["Ag", "4b", 0.0289, 0.2434, 0.6208], ["Ag", "4b", 0.3439, 0.2505, 0.1175], ["Se", "2a", 0.6637, 0, 0.8519], ["Se", "4b", 0.1768, 0.2342, 0.315], ["F", "2a", 0.1309, 0, 0.7779]]}}, "notes_on_the_results": {"notes": ["The crystal's relaxation moved far from the starting structure.", "Through its 2 to 4 Se and 0 to 2 F, each Ag shares a face with 0 to 1 Ag, edges with 1 to 8 Ag, and corners with 12 to 15 Ag (Ag–Se/F–Ag 63 to 173°).", "Started from a learned potential's guess instead, DFT relaxes the crystal into another form, with space group Cm and 20.46 Å³ per atom, which is 23 meV per atom lower, and which the energy above the hull doesn't count.", "Neighbours in that form: Ag1 has 1 F at 2.26 Å, 3 Se (1 at 2.66 and 2 at 3.05 Å) and 3 Ag at 2.99 Å [AgFSe₃, with angles of 84, 87, 98 and 173°]. Ag2 has 1 F at 2.40 Å, 3 Se (1 at 2.70 and 2 at 2.79 Å) and 3 Ag (1 at 2.88 and 2 at 2.93 Å) [AgFSe₃, with angles of 92, 94, 102 and 160°]. Ag3 has 3 Se (2 at 2.57 and 1 at 3.21 Å, the nearest two 172° apart) and 6 Ag (1 at 2.88, 3 at 2.99 and 2 at 3.09 Å) [1 more Se at 3.76 Å]. Ag4 has 3 Se (1 at 2.63 and 2 at 2.65 Å) and 4 Ag at 2.88 to 2.99 Å. Ag5 has 1 F at 2.59 Å, 3 Se (1 at 2.70, 1 at 2.83 and 1 at 2.84 Å) and 5 Ag at 2.88 to 3.29 Å. Se1 has 7 Ag (6 at 2.63 to 2.84 and 1 at 3.21 Å). Se2 has 7 Ag at 2.57 to 3.05 Å. F has 4 Ag (1 at 2.26, 1 at 2.40 and 2 at 2.59 Å).", "The other values and the later notes are of the crystal, and not of that form.", "No lower state came from starting with parallel spins."]}, "run_times": {"relaxation_and_ground_state": ["The learned potential PET-MAD, first guess at the structure, which DFT may not use (11 atoms): 18 s on 4 vCPUs (AMD EPYC).", "r²SCAN single point, 4 runs (11 atoms): from 22 s (40 k-points, spin-polarised) to 26 s (168 k-points, light settings) on 4 vCPUs (AMD EPYC), summing to 98 s.", "r²SCAN single point, 6 runs (11 atoms): from 13 s (144 k-points, spin-polarised, light settings) to 26 s (392 k-points) on 16 vCPUs (AMD EPYC), summing to 1.9 min.", "r²SCAN relaxation, 6 runs (11 atoms): from 7 s (60 k-points, 2 steps) to 74 s (180 k-points, 16 steps) on 16 vCPUs (AMD EPYC), summing to 3.3 min.", "r²SCAN single point with band energies (11 atoms, 192 k-points, bands at 303 k-points): 37 s on 16 vCPUs (AMD EPYC).", "Together these used 1.7 vCPU-hours."]}}